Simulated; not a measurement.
{"formula": "SrGe2F11", "space_group": "Ima2", "property": "effective masses", "method": {"name": "r²SCAN without spin–orbit coupling or phonons, as the bare bands' conductivity masses, averaged over each edge's carriers at 300 K", "program": "The DFT code and BoltzTraP2 26.3.1"}, "notes": ["A carrier's mass is the harmonic mean over directions.", "The distance to the next band is the least at one k-point, among the states within 0.1 eV of the edge.", "The moments are held in their order, which a real crystal may have lost at 300 K. Another order, even of nearly the same energy, can halve or double a heavy mass.", "Values are capped at 50 mₑ. A heavier mass is only rough, and the interpolation's noise can make it far too light.", "Coordinates of k are in the reciprocal axes of the conventional cell.", "The remaining notes are on the crystal's structure and ground state.", "Where the moments lie on non-metals, the gap in r²SCAN can be far narrower than a hybrid functional's.", "r²SCAN can choose the wrong magnetic order, or give one to a crystal that really has none."], "caution": "Some of these results are doubtful; see the notes after them.", "structure": {"cell": {"a": 10.688, "b": 9.776, "c": 8.714}, "sites": [["Sr", "4a", 0, 0, 0], ["Ge", "4b", 0.25, 0.2533, 0.2462], ["Ge", "4b", 0.25, 0.7654, 0.2873], ["F", "4b", 0.25, 0.1078, 0.3843], ["F", "4b", 0.25, 0.1014, 0.6071], ["F", "4b", 0.25, 0.6617, 0.9667], ["F", "8c", 0.1325, 0.1561, 0.8459], ["F", "8c", 0.1328, 0.1617, 0.1462], ["F", "8c", 0.1355, 0.6372, 0.3165], ["F", "8c", 0.1362, 0.6408, 0.6836]], "relaxed_in": "r²SCAN", "starting_structure": "a calculated one from the Alexandria database"}, "values": {"electron_mass_mₑ": 8.4, "electron_masses_by_direction_mₑ": {"along c": 2.8, "along a": "over 50", "along b": "over 50"}, "electron_density_of_states_mass_mₑ": 14, "effective_density_of_conduction_states_at_300_K_per_cm3": 1.3e+21, "conduction_bottom_at": "zone-boundary point k = (0, 0.5, 0.5)", "distance_to_the_next_conduction_band_of_its_spin_eV": "over 5", "hole_mass_mₑ": 4.8, "hole_masses_by_direction_mₑ": {"along a": 2.5, "along c": 9.1, "along b": 9.2}, "hole_density_of_states_mass_mₑ": 5.0, "effective_density_of_valence_states_at_300_K_per_cm3": 2.8e+20, "valence_top_at": "zone-boundary point k = (1, 0, 0)", "distance_to_the_next_valence_band_of_its_spin_eV": 0.01}, "ground_state": {"method": "r²SCAN", "program": "dft", "energy_above_hull_meV_per_atom": 67, "magnetic_order": "antiferromagnetic"}, "notes_on_the_results": {"notes": ["Electrons, whose edge lies at the zone-boundary point k = (0, 0.5, 0.5): 2.81 mₑ along c, 10000 along a and 80000 along b, with a harmonic mean of 8.44. Their density-of-states mass, with all bands and valleys, is 13.9 mₑ. At the edge's own wavevector, the next band of its spin lies 6.02 eV higher. Among the states within 0.1 eV of the edge, that vertical distance falls to about 5.34 eV.", "The gap of these bands, 1.03 eV, is well under HSE06's, 2.74, so their edges may be other states than the real ones, or have other shapes.", "The remaining notes are on the crystal's structure and ground state.", "The crystal's relaxation moved far from the starting structure."], "on_the_method": {"known_error": "We have no test on magnets or on bands as narrow as its electrons' and holes', whose masses depend strongly on the functional, and whose real carriers often hop as small polarons."}}, "run_times": {"this_property": ["r²SCAN single point with band energies, 6 runs (28 atoms, 96 k-points, spin-polarised): from 46 s (bands at 1 k-point) to 5.9 min (bands at 320 k-points) on 16 vCPUs, summing to 17 min.", "BoltzTraP2, band interpolation and Boltzmann transport (28 atoms, 12 bands, 382 irreducible k-points): 9 s on 4 vCPUs (AMD EPYC).", "Together these used 4.6 vCPU-hours."]}}